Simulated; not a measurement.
{"material": "amorphous Zr₅₄Hf₂₇Al₁₉ oxide", "nominal_atomic_percent": {"Al": 6.54, "Hf": 9.29, "O": 65.58, "Zr": 18.59}, "how_its_cells_were_made": "The learned potential PET-MAD-S 1.6 cooled 6 melts of about 98 atoms (starting temperature 4000 to 4500 K) at 89 to 300 K/ps, with its pressure corrected to DFT's, to 45% of their starting temperature, and then to 300 K in a few ps. VASP, in r²SCAN+rVV10 without spin, then relaxed each glass's atoms and volume at 0 K. Springs kept the hot anions from pairing. So fast a quench leaves more disorder than a real glass has, and the composition may really crystallise or unmix.", "cells": 6, "density": {"method": "The volume that VASP's r²SCAN+rVV10 gave after the learned potential's quench.", "known_error": "It was 4% from the measured density (root mean square) in 45 oxide glasses and dense films.", "g_per_cm3": 6.27}, "thermal_conductivity": {"method": "Calculated by the harmonic theory of Allen and Feldman, in r²SCAN+rVV10 without spin, by our plane-wave PAW DFT code. That relaxed each cell's atoms again at its volume, to 0.003 eV/Å, and found its force constants by perturbation theory, at 500 eV and Γ. They were interpolated to 4×4×4 wavevectors, with the long-ranged forces of the Born charges. A mode's diffusivity sums its couplings to the others by the heat flux, and we gave that sum's delta function a Gaussian's standard deviation of 1.2 meV, which is four spacings of the lower half of the modes. The modes have Bose–Einstein statistics, and the structure is frozen at every temperature. Anharmonicity, the long free paths of sound waves, any electrons' heat and a film's interfaces are left out.", "known_error": "It usually reads low, and it failed its check on films. For about 55 bulk oxide glasses at room temperature, it gave a median 0.8 of the measured value, and 0.65 to 1.1 for eight in ten. About a quarter of those were measured as diffusivities, which we multiplied by our own heat capacities. For 19 oxide and nitride films the median was 0.8 too, but that range was 0.5 to 1.6, and it predicted the changes between one laboratory's films no better than assuming none. In–Zn and In–Ga–Zn oxides read 0.45 to 0.75, and no oxide of Hf or Zr could be checked. Other temperatures are nearly unchecked, and the cold values can be much lower still, as Si₃N₄'s was at 100 K.", "numerical_tests": "In tests on three to fourteen oxide cells each, other k-points, a higher cutoff or HSE06 moved the value at 300 K by under 2%. Twice the atoms moved Al₂O₃'s by 2%, and SiO₂'s by −1 ± 8%. VASP's force constants, with our own sum, agreed within 3% in two cells.", "cautions": ["Some of these results are doubtful; see the notes after them."], "at_300_k_w_per_m_k": 0.954, "its_standard_error_over_the_cells": 0.02, "by_cell_at_300_k_w_per_m_k": {"1": 0.934, "2": 0.884, "3": 0.968, "4": 0.95, "5": 0.96, "6": 1.03}, "thermal_diffusivity_at_300_k_mm2_per_s": 0.379, "by_temperature_w_per_m_k": {"100 K": 0.438, "150 K": 0.631, "200 K": 0.775, "250 K": 0.88, "300 K": 0.954, "400 K": 1.05, "500 K": 1.1, "600 K": 1.13}, "notes_on_the_results": {"cautions": ["In cell 5, some interpolated modes away from Γ are imaginary, and are left out."]}}, "minimum_thermal_conductivity": {"method": "Cahill and Pohl's formula, for comparison, with the speeds of sound from Voigt's averages of VASP's r²SCAN+rVV10 elastic constants. For those a learned potential proposed how the ions follow a strain.", "known_error": "For about 75 oxides and nitrides, the value at 300 K was a median 1.0 times the measured one, and 0.7 to 1.6 for eight in ten. Such cells' Young's moduli average about a fifth under the measured ones, so the speeds are probably a tenth low.", "longitudinal_and_transverse_speeds_km_per_s": [5.58, 2.93], "at_300_k_w_per_m_k": 1.0, "at_high_temperature_w_per_m_k": 1.2}, "thermodynamics": {"method": "Our harmonic sums over the same r²SCAN+rVV10 modes of our DFT code, at constant volume.", "known_error": "They weren't checked against measurements. They leave out anharmonicity, expansion, the glass transition and the configurational entropy.", "heat_capacity_j_per_g_k": {"100 K": 0.152, "150 K": 0.24, "200 K": 0.31, "250 K": 0.363, "300 K": 0.402, "400 K": 0.452, "500 K": 0.48, "600 K": 0.498}, "vibrational_entropy_at_300_k_j_per_k_and_mole_of_atoms": 18.3, "zero_point_energy_mev_per_atom": 71.6}, "vibrations": {"method": "Our sums over the same harmonic r²SCAN+rVV10 modes and Allen–Feldman diffusivities of our DFT code, with the cells pooled. A participation ratio is 1 where all atoms share a mode's energy equally.", "known_error": "They weren't checked against measurements. In four cells of various glasses, VASP's wavenumbers agreed within about 5 cm⁻¹ (root mean square). So small a cell describes the lowest band poorly, and overstates a localised mode's participation ratio.", "columns": ["per cent of the modes", "their mean diffusivity in mm²/s", "per cent of the conductivity at 300 K", "their mean participation ratio at Γ", "per cent of the infrared intensity at Γ, by the Born charges of every cell"], "by_wavenumber_per_cm": {"0 to 50": [1.2, 1.037, 4.5, 0.19, 0.1], "50 to 100": [5.6, 0.57, 11.3, 0.22, 0.7], "100 to 150": [8.3, 0.465, 13.4, 0.27, 1.5], "150 to 200": [8.3, 0.421, 11.7, 0.36, 3.2], "200 to 250": [8.6, 0.375, 10.4, 0.39, 6.5], "250 to 300": [8.1, 0.358, 9.0, 0.42, 10.1], "300 to 350": [7.9, 0.33, 7.7, 0.42, 11.6], "350 to 400": [7.5, 0.325, 6.7, 0.42, 13.2], "400 to 450": [7.4, 0.337, 6.4, 0.39, 11.7], "450 to 500": [7.0, 0.31, 5.1, 0.37, 10.4], "500 to 550": [6.6, 0.295, 4.2, 0.35, 7.9], "550 to 600": [5.6, 0.28, 3.1, 0.31, 7.1], "600 to 650": [4.0, 0.262, 1.9, 0.3, 5.1], "650 to 700": [3.8, 0.291, 1.8, 0.29, 3.2], "700 to 750": [3.5, 0.281, 1.4, 0.25, 2.4], "750 to 800": [3.1, 0.241, 0.9, 0.17, 2.5], "800 to 850": [2.4, 0.185, 0.5, 0.13, 1.7], "850 to 900": [0.7, 0.127, 0.1, 0.08, 0.8], "900 to 950": [0.2, 0.092, 0.0, 0.03, 0.3]}}, "dielectric_response": {"method": "Perturbation theory in r²SCAN+rVV10 by our DFT code, on a shifted 2×2×2 mesh, with the ions' part from the harmonic modes at Γ. One soft mode can dominate that part in a cell, so these are medians over every cell.", "known_error": "These weren't themselves checked against measurements. In 356 oxide cells both constants were a median 2% above those of a method in VASP, whose static constant erred by about 25% against measured oxides. That one was 1.6 to 1.8 times too high for five of nine films with much La or Zr, and only 0.4 to 0.6 of the four highest measured constants, those of Nb₂O₅, SrTa₂O₆, LaLuO₃ and a bismuth borate.", "electronic_dielectric_constant": 4.35, "static_dielectric_constant": 20.4, "mean_born_charges_e": {"Al": 3.07, "Hf": 4.93, "O": -2.44, "Zr": 5.08}}, "notes_on_the_results": {"remarks": ["1 of the 6 melts showed Bragg peaks at first, and ended amorphous only when cooled again, faster."]}, "run_times": ["r²SCAN+rVV10 relaxation, perturbation theory with a field and Allen–Feldman sums in our DFT code, 6 runs (96 to 101 atoms): 554 to 572 s each on 16 vCPUs (AMD EPYC)."]}